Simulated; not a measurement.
{"formula": "TiNb3Cr8", "space_group": "P3m1", "property": "magnetic ground state among collinear orders", "method": {"name": "r²SCAN", "program": "dft", "known_error": "On metals of V to Ni other than oxides and halides in our tests, it told rightly whether a magnet has a net moment or is an antiferromagnet in 82 of 96, made strong magnets' net moments 14% too large on average, and gave moments to 13 of 22 that have no magnetic order. Its competing phases and elements may have used any of our builds. Put on one zero, their energies agreed within 0.13 meV per atom in nine of ten, but about one magnetic run in fifty ended in another state."}, "notes": ["The moments are spins alone, and a site's is that within a sphere whose radius is about 0.4 of its atom's shortest bond.", "A label such as Nb1 counts that element's sites, in the structure's order.", "The polarisation is averaged over about 0.1 eV.", "Moments that are too large can reverse the polarisation's sign, as they do in iron.", "r²SCAN puts the magnetic metals Cr, Fe and Co too low in energy beside many of their compounds, so one that has been made can seem unstable, most of all where that element is among its competing phases.", "In our tests r²SCAN made most magnetic metals' net moments too large, a few by over half. A weak moment can be several times too large, and even a large one may not be real."], "caution": "Some of these results are doubtful; see the notes after them.", "structure": {"cell": {"a": 4.865, "c": 8.011}, "sites": [["Ti", "1a", 0, 0, 0], ["Nb", "1a", 0, 0, 0.3773], ["Nb", "1b", "1/3", "2/3", 0.4988], ["Nb", "1b", "1/3", "2/3", 0.8809], ["Cr", "1c", "2/3", "1/3", 0.4392], ["Cr", "1c", "2/3", "1/3", 0.9386], ["Cr", "3d", 0.4974, 0.5026, 0.1879], ["Cr", "3d", 0.8366, 0.1634, 0.6904]], "relaxed_in": "r²SCAN", "starting_structure": "a calculated one from the Alexandria database"}, "values": {"magnetic_order": "ferrimagnetic", "kind_of_order_is_decided_in_this_method": false, "net_moment_μB_per_formula_unit": 0.14, "magnetisation_T": 0.01, "site_moments_μB": {"Ti": 0.07, "Nb1": -0.05, "Nb2": -0.04, "Nb3": 0.03, "Cr1": 0.71, "Cr2": -0.62}, "spin_polarisation_at_fermi_level_percent": 4, "list_of_orders": [{"order": "the ground state's order (spins opposed in all of the Cr1–Cr2 pairs at 4.01 Å and none of the Cr1–Cr1 pairs at 4.86 Å)", "energy_meV_per_magnetic_atom": 0}, {"order": "spins opposed in all of the Cr1–Cr2 pairs at 4.01 Å and 2/3 of the Cr1–Cr1 pairs at 4.86 Å (0.4 μB on Cr)", "energy_meV_per_magnetic_atom": 3.7}, {"order": "no moments", "energy_meV_per_magnetic_atom": 5.6}]}, "ground_state": {"method": "r²SCAN", "program": "dft", "energy_above_hull_meV_per_atom": 140}, "notes_on_the_results": {"notes": ["Another order lies about as low in the rougher runs, and the net moment is small, so the kind of order isn't decided.", "By their coarse meshes of k-points, the list's energies can be several meV off.", "Spins are opposed in all of the Cr1–Cr2 pairs at 4.01 Å and in none of the Cr1–Cr1 pairs at 4.86 Å. DFT often gives a metal weak moments that the real one lacks, so this one's may not be real.", "This is the lowest state found from 19 collinear starts. The list's distances and energies, per magnetic atom, are from rougher runs with fewer k-points, on the structure relaxed from parallel spins. Some spins of a parallel start turned over by themselves, so there is no relaxed parallel state to compare with. The atoms that count as magnetic here are 1/4 of the Cr."]}}